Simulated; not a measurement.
{"formula": "SrHfO3", "space_group": "Pnma", "property": "Bader charges", "method": {"name": "r²SCAN, with Bader's analysis of the density", "program": "our DFT code", "known_error": "In our tests on over 100 crystals, our DFT code's and VASP's mean charges of an element differed by 0.01 e in the median, and by about 0.3 e at most, in perchlorates, where our DFT code's match a calculation with all the electrons."}, "notes": ["A Bader charge is not an oxidation state: in a salt it's usually smaller, and in an alloy it also counts how the atoms share the space.", "Our own script averages the atoms' charges, and gives any maximum of the density on a bond between two like atoms of a non-metal or metalloid to those atoms.", "The values leave out spin–orbit coupling.", "The remaining notes are on the crystal's structure and ground state.", "The gap in r²SCAN is typically 20 to 30% too narrow, by our tests.", "With spin–orbit coupling a gap in r²SCAN is usually too narrow, so it needn't be nearer the real one than the gap without."], "structure": {"cell": {"a": 5.798, "b": 8.164, "c": 5.769}, "sites": [["Sr", "4c", 0.0264, 0.25, 0.4943], ["Hf", "4a", 0, 0, 0], ["O", "4c", 0.4848, 0.25, 0.5696], ["O", "8d", 0.2178, 0.5365, 0.7176]], "relaxed_in": "r²SCAN", "starting_structure": "a calculated one from the Materials Project"}, "values": {"mean_charges_e": {"Sr": 1.62, "Hf": 2.68, "O": -1.43}, "mean_basin_volumes_Å3": {"Sr": 16.3, "Hf": 9.8, "O": 14.1}}, "ground_state": {"method": "r²SCAN", "program": "our DFT code", "energy_above_hull_meV_per_atom": 0, "magnetic_order": "none"}, "run_times": {"this_property": ["Our DFT code, r²SCAN single point with Bader charges (20 atoms, 150 k-points): 80 s on 4 vCPUs (Intel Xeon)."]}}